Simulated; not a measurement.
{"formula": "Ba6Tl5", "space_group": "Immm", "property": "orbital make-up of the electronic states", "method": {"name": "r²SCAN, with Löwdin's projections of the states", "program": "our DFT code", "known_error": "In our tests on 61 crystals, our DFT code and VASP agreed within 0.05 eV on a centre and 1 point on a share nine times in ten, but another choice of orbitals often changes a share by 10 to 60% of itself, and typically moves a centre by 0.1 eV, or by 0.3 for an early metal's d and 0.7 for a metal's p."}, "notes": ["Our DFT code projects the states on free atoms' orbitals, made orthogonal by Löwdin's method, and our own script averages over energy, so counts and shares are approximate.", "A shell's centre is the mean energy of the middle 80% of its filled states, over all its element's atoms, and its marks are the means around their 10% and 90% points. Its count includes its share of the bonds, so a formally empty shell has one too.", "Energies are from the Fermi level, and states are counted down to −17 eV. A shell may have gaps between its marks, so its centre is a mean and needn't be a level. Weight in a distant band can pull a mark far out, and the centre too.", "Densities of states are of both spins, and are converged to about 5%, except beside narrow peaks and in dips. Those at the Fermi level are averaged over about 0.1 eV, so beside a steep edge they take in its tail.", "The rest of the states lies in shells that aren't named, such as most elements' outer s, or in no orbital, as between the atoms. Most metals' empty p shells aren't projected on, so their neighbours' counts and shares take in part of that weight.", "The empty d shell of Ba is projected on for the shares, and not for the counts.", "The d shell of Ba is wide enough to take in part of the neighbours' states, so its weight at the Fermi level can be too high.", "These states are calculated without spin–orbit coupling, which would split Ba 5p and Tl 6p."], "caution": "The crystal's structure or ground state is in some doubt; see the notes after the results.", "structure": {"cell": {"a": 6.004, "b": 8.587, "c": 18.007}, "sites": [["Ba", "4g", 0, 0.2465, 0], ["Ba", "8l", 0, 0.2493, 0.3357], ["Tl", "2b", 0, 0.5, 0.5], ["Tl", "4i", 0, 0, 0.1704], ["Tl", "4j", 0.5, 0, 0.329]], "relaxed_in": "r²SCAN", "starting_structure": "a calculated one from the Alexandria database"}, "values": {"filled_shells": {"Ba 5p": {"electrons_per_atom": 6.0, "centre_eV": -14.5, "lower_mark_eV": -14.7, "upper_mark_eV": -14.3}, "Tl 6s": {"electrons_per_atom": 1.8, "centre_eV": -6.41, "lower_mark_eV": -7.1, "upper_mark_eV": -5.2}, "Tl 6p": {"electrons_per_atom": 2.7, "centre_eV": -1.12, "lower_mark_eV": -4.6, "upper_mark_eV": -0.4}}, "states_at_the_fermi_level_per_eV_per_atom": 0.43, "mean_states_per_eV_per_atom_in_ranges_from_the_fermi_level": {"−1.5 to 0 eV": 0.83, "−0.3 to 0 eV": 0.33, "0 to 0.3 eV": 0.74, "0 to 1.5 eV": 0.88}, "shares_at_the_fermi_level_percent": {"Ba 5d": 46, "Tl 6p": 44, "Tl 6s": 2, "the rest": 8}, "states_at_the_fermi_level_per_eV_per_atom_of_its_element": {"Ba 5d": 0.36, "Tl 6s": 0.018, "Tl 6p": 0.41}}, "ground_state": {"method": "r²SCAN", "program": "our DFT code", "energy_above_hull_meV_per_atom": 13, "magnetic_order": "ferrimagnetic"}, "notes_on_the_results": {"notes": ["Within 1.5 eV of the Fermi level the density of states, per eV and atom and averaged over about 0.1 eV, is highest (1.72) at the upper end of that range. Within 1.5 eV of the Fermi level it is lowest (0.32) at −0.20 eV.", "The remaining notes are on the crystal's structure and ground state.", "DFT often gives a metal weak moments that the real one lacks, so this one's may not be real.", "Spin–orbit coupling takes the ground state's density of states at the Fermi level from 0.43 to 0.54 per eV per atom."]}, "run_times": {"this_property": ["Our DFT code, r²SCAN single point with density of states, 2 runs (11 atoms, 6×6×6 k-mesh, 12×12×12 k-mesh for the density of states, spin-polarised): 4.7 to 5.2 min each on 16 vCPUs (Intel Xeon).", "Of these, the runs added for the analysis of the shells (methods run: r²SCAN) used 76 vCPU-minutes.", "Of these, the runs added for the analysis of the Fermi level (methods run: r²SCAN) used 83 vCPU-minutes.", "A calculation may also rest on runs that weren't added for it."]}}